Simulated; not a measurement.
{"material": "amorphous Zn₆₃In₁₆Si₁₁Sn₁₀ oxide", "family": "amorphous oxide semiconductors", "design": {"base": "Zn", "second": "In", "second_percent": 16, "third": "Si", "third_percent": 11, "fourth": "Sn", "fourth_percent": 10}, "nominal_atomic_percent": {"In": 6.99, "O": 56.33, "Si": 4.8, "Sn": 4.37, "Zn": 27.51}, "method": "One cell of this glass, which learned potentials quenched from the melt and DFT then relaxed. One cell's values scatter about the glass's. Springs kept the hot anions from pairing. So fast a quench leaves more disorder than a real glass has, and the composition may really crystallise or unmix. VASP then calculated the cells in r²SCAN+rVV10 at one k-point, without spin. A cell counts as relaxed if no force is over 0.15 eV/Å. A learned potential proposes how the ions follow a strain or a field, and directions in which it slides are pinned. That can leave one cell's modulus a fifth too high. The moduli are Voigt's averages, an upper bound. Neighbours are counted within 1.32 times the cation's usual distance to its three nearest anions, and their means are over the cations. The mean bond length averages each kind of bond's median. The formation energy is from the elements' crystals and molecules, whose runs had their own cutoff and k-meshes, with no correction. The electrons' responses are plain r²SCAN's. The spectrum is of independent electrons on a finer mesh, with the empty bands raised by HSE06's shift. Tauc's line is fitted where α is 30,000 to 200,000 per cm, and no gap is given where it ends well below the cells' lowest transitions. The index is at 633 nm, from ε∞ in a finite field, with that spectrum's dispersion.", "check_against_measurements": {"summary": "Against measurements on dense films and bulk glasses of oxides and oxynitrides, this method's mean error, and its root-mean-square error in a change, were: density 1% low and 5% (45 cases); Young's modulus 18% low and 21% (29 cases); index 1% high and 3% (34 cases); dielectric constant κ 3% low and 37% (76 cases); Tauc gap 13% low and 23% (31 cases, and 1 with no value). Over amorphous materials of all sorts, they were 1% high and 2% for 50 bond lengths, and 1% high and 13% for 53 coordination numbers. No formation energy or thermal conductivity was compared.", "properties": {"density": {"bar": "met", "least_change_taken_as_resolved": "12%"}, "Young's modulus": {"bar": "missed, with an error in a change of 21% (23% among films), against a bar of 11% and 64% for predicting no change", "least_change_taken_as_resolved": "26%"}, "refractive index": {"bar": "missed, with an error in a change of 4.1% among films, against a bar of 3.5% and 19% for predicting no change", "least_change_taken_as_resolved": "7%"}, "dielectric constant κ": {"bar": "missed, with an error in a change of 37% (45% among films), against a bar of 15% and 90% for predicting no change", "least_change_taken_as_resolved": "57%"}, "mean bond length": {"bar": "missed, with an error in a change of 2.7% among films, against a bar of 2% and 22% for predicting no change", "least_change_taken_as_resolved": "4%"}, "mean coordination number": {"bar": "missed, with an error in a change of 13% (15% among films), against a bar of 10% and 69% for predicting no change", "least_change_taken_as_resolved": "17%"}}}, "atoms_in_the_cell": {"In": 6, "O": 56, "Si": 5, "Sn": 5, "Zn": 27}, "density_g_per_cm3": 5.478, "youngs_modulus_gpa": 102.17, "mean_coordination": 4.558, "mean_bond_length_angstrom": 1.984, "formation_energy_ev_per_atom": -1.848, "bulk_modulus_gpa": 93.268, "shear_modulus_gpa": 38.776, "failures": [], "structure_from_the_learned_potential": {"cubic_cell_side_angstrom": 10.764, "positions_angstrom": {"In": [[8.235, 2.651, 3.42], [1.015, 4.124, 9.187], [6.725, 5.043, 8.45], [0.323, 4.894, 3.68], [4.471, 4.192, 3.121], [1.853, 10.163, 4.964]], "O": [[6.406, 3.746, 4.007], [4.507, 8.007, 0.38], [10.609, 3.24, 0.241], [10.608, 5.781, 9.877], [5.413, 4.606, 1.262], [1.464, 8.418, 0.464], [3.224, 2.728, 5.761], [0.271, 8.174, 8.242], [5.405, 4.684, 6.82], [8.848, 8.412, 10.308], [2.042, 3.651, 3.465], [3.276, 5.969, 2.151], [9.132, 1.007, 2.201], [1.253, 6.639, 4.199], [8.173, 6.613, 1.427], [1.87, 2.176, 9.187], [7.259, 6.626, 4.658], [0.086, 5.753, 1.814], [5.002, 8.019, 3.515], [0.684, 3.637, 5.583], [7.575, 10.013, 4.399], [6.218, 9.977, 8.996], [0.843, 10.544, 6.827], [5.074, 5.98, 9.303], [2.081, 5.322, 7.491], [8.133, 3.898, 1.756], [6.619, 2.853, 9.192], [7.821, 6.879, 7.893], [2.226, 8.97, 3.209], [10.694, 0.041, 9.638], [6.244, 1.471, 6.527], [1.531, 1.312, 4.301], [8.851, 1.768, 5.166], [8.537, 9.861, 7.333], [3.569, 8.345, 8.176], [2.882, 10.482, 9.856], [10.255, 2.834, 8.126], [2.564, 5.496, 10.214], [4.002, 2.173, 2.695], [3.733, 10.192, 6.033], [7.214, 9.214, 1.433], [10.1, 7.066, 6.074], [6.234, 1.672, 1.394], [2.823, 7.854, 5.77], [4.191, 1.417, 8.323], [3.911, 1.94, 0.119], [1.248, 0.697, 1.387], [3.975, 5.524, 4.725], [10.616, 9.424, 4.63], [9.642, 8.75, 2.135], [8.134, 4.639, 9.958], [8.478, 1.095, 10.313], [9.159, 4.542, 4.189], [4.302, 10.547, 1.62], [5.49, 8.144, 6.376], [8.086, 4.238, 6.857]], "Si": [[3.953, 8.681, 6.633], [8.482, 8.198, 1.124], [3.191, 1.298, 9.558], [1.856, 2.774, 4.894], [4.652, 1.348, 1.455]], "Sn": [[9.424, 4.986, 0.636], [4.328, 6.025, 0.402], [10.336, 1.258, 0.484], [10.229, 9.036, 6.607], [3.196, 7.203, 3.758]], "Zn": [[4.325, 1.235, 6.409], [1.181, 6.573, 6.302], [6.118, 1.123, 8.564], [8.778, 10.137, 9.328], [2.44, 9.805, 1.317], [6.683, 3.412, 0.357], [8.567, 2.85, 9.053], [9.503, 7.082, 8.923], [5.658, 6.142, 5.569], [1.267, 6.575, 0.465], [7.653, 5.464, 3.13], [6.883, 8.545, 7.883], [4.515, 9.282, 9.678], [3.294, 6.437, 8.567], [7.699, 0.381, 5.913], [6.583, 8.477, 4.535], [8.531, 5.972, 6.041], [0.366, 8.071, 3.099], [3.531, 4.5, 6.502], [9.218, 10.224, 3.458], [7.524, 0.314, 1.099], [0.507, 1.161, 8.092], [9.643, 3.176, 6.236], [5.343, 8.892, 1.863], [6.588, 3.297, 5.933], [1.202, 9.272, 9.541], [2.065, 1.982, 2.406]]}}, "structure_relaxed_by_dft": {"cubic_cell_side_angstrom": 10.738, "positions_angstrom": {"In": [[8.202, 2.641, 3.409], [1.024, 4.112, 9.166], [6.702, 5.049, 8.438], [0.314, 4.885, 3.678], [4.456, 4.175, 3.132], [1.842, 10.133, 4.939]], "O": [[6.386, 3.714, 4.002], [4.481, 7.984, 0.398], [10.606, 3.243, 0.253], [10.591, 5.765, 9.845], [5.433, 4.617, 1.294], [1.446, 8.391, 0.458], [3.238, 2.728, 5.733], [0.295, 8.131, 8.191], [5.388, 4.687, 6.817], [8.83, 8.383, 10.26], [2.03, 3.643, 3.448], [3.253, 5.947, 2.149], [9.115, 1.024, 2.187], [1.241, 6.626, 4.193], [8.142, 6.601, 1.417], [1.87, 2.167, 9.17], [7.231, 6.606, 4.632], [0.067, 5.765, 1.827], [4.982, 7.986, 3.52], [0.695, 3.636, 5.587], [7.535, 10.015, 4.354], [6.237, 9.954, 9.001], [0.84, 10.512, 6.801], [5.06, 5.981, 9.293], [2.07, 5.312, 7.494], [8.125, 3.884, 1.75], [6.574, 2.863, 9.18], [7.799, 6.857, 7.859], [2.22, 8.951, 3.192], [10.662, 0.028, 9.606], [6.241, 1.475, 6.519], [1.527, 1.306, 4.288], [8.874, 1.735, 5.125], [8.504, 9.829, 7.3], [3.56, 8.344, 8.172], [2.875, 10.447, 9.863], [10.237, 2.827, 8.11], [2.564, 5.45, 10.211], [3.989, 2.164, 2.708], [3.728, 10.169, 6.0], [7.186, 9.195, 1.401], [10.058, 7.043, 6.039], [6.235, 1.684, 1.428], [2.81, 7.827, 5.77], [4.183, 1.37, 8.302], [3.92, 1.935, 0.127], [1.242, 0.692, 1.37], [3.957, 5.507, 4.72], [10.581, 9.388, 4.607], [9.614, 8.748, 2.111], [8.123, 4.638, 9.921], [8.448, 1.108, 10.269], [9.128, 4.521, 4.198], [4.303, 10.519, 1.624], [5.479, 8.127, 6.367], [8.067, 4.212, 6.865]], "Si": [[3.94, 8.666, 6.622], [8.458, 8.182, 1.103], [3.187, 1.287, 9.546], [1.857, 2.767, 4.883], [4.653, 1.348, 1.471]], "Sn": [[9.405, 4.978, 0.631], [4.322, 6.003, 0.417], [10.311, 1.262, 0.466], [10.196, 9.007, 6.577], [3.172, 7.181, 3.753]], "Zn": [[4.322, 1.231, 6.38], [1.165, 6.562, 6.307], [6.118, 1.122, 8.55], [8.734, 10.117, 9.297], [2.439, 9.776, 1.3], [6.671, 3.407, 0.359], [8.534, 2.855, 9.009], [9.486, 7.047, 8.876], [5.629, 6.148, 5.565], [1.27, 6.549, 0.479], [7.611, 5.449, 3.099], [6.867, 8.523, 7.861], [4.526, 9.266, 9.678], [3.268, 6.439, 8.569], [7.686, 0.387, 5.891], [6.583, 8.457, 4.507], [8.509, 5.931, 6.0], [0.351, 8.041, 3.07], [3.514, 4.5, 6.499], [9.21, 10.225, 3.448], [7.506, 0.32, 1.091], [0.512, 1.152, 8.062], [9.621, 3.164, 6.214], [5.333, 8.871, 1.876], [6.562, 3.305, 5.929], [1.207, 9.238, 9.497], [2.057, 1.976, 2.383]]}}, "run_times": ["melt and quench on the learned potential PET-MAD-S 1.6 (with VASP's single points, to correct its pressure), 6 runs (99 to 103 atoms): 2,815 to 5,811 s each on 16 vCPUs (AMD EPYC, Intel Xeon).", "r²SCAN+rVV10 relaxation in VASP, 6 runs (99 to 103 atoms): 900 to 14,371 s each on 16 vCPUs (AMD EPYC, Intel Xeon).", "r²SCAN response to a field in VASP, 3 runs (101 to 103 atoms): 1,915 to 3,010 s each on 16 vCPUs (AMD EPYC, Intel Xeon).", "r²SCAN response to a field in VASP (again, by damped steps, as the Born charges had missed their sum rule) (103 atoms): 5,336 s on 16 vCPUs (AMD EPYC).", "r²SCAN+rVV10 force constants in VASP, 3 runs (101 to 103 atoms): 1,698 to 2,650 s each on 16 vCPUs (AMD EPYC, Intel Xeon).", "r²SCAN+rVV10 elastic constants in VASP, 5 runs (99 to 103 atoms): 2,416 to 4,575 s each on 16 vCPUs (AMD EPYC, Intel Xeon).", "HSE06 levels in VASP, 3 runs (101 to 103 atoms): 267 to 351 s each on 16 vCPUs (AMD EPYC).", "r²SCAN optical spectrum in VASP, 3 runs (101 to 103 atoms): 1,565 to 2,572 s each on 16 vCPUs (AMD EPYC, Intel Xeon)."]}